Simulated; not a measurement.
{"formula": "LaIrO3", "space_group": "Pnma", "property": "dielectric response", "method": {"name": "r²SCAN perturbation theory, at 0 K", "program": "dft", "known_error": "In our tests against measurements, in r²SCAN, electronic permittivities over 5, in transition metals' compounds, were typically 16% too high (12 crystals), and static ones from 20 to 40 were 16% off (20, mostly measured at room temperature)."}, "notes": ["In our tests on crystals that have gaps under 1.5 eV and no Pb or Bi, the electronic permittivity was up to 40% off.", "The indices and the reflectance, at normal incidence, hold well below the gap and above the vibrations, and the polarisability is by Clausius and Mossotti's relation. A single permittivity is a mean over directions, and the single index and the reflectance follow from the mean electronic permittivity. The principal indices are listed lowest first, and the birefringence is their spread.", "Tensors have x along a and y in the plane of a and b, and a Born tensor is that of the atom at its site's listed position, with a row for each direction of the field. An element's sites are numbered in the structure's order.", "The listed frequencies are harmonic, at Γ and transverse, with each degenerate set given once. Stability away from Γ wasn't calculated.", "The values leave out spin–orbit coupling.", "The remaining notes are on the crystal's structure and ground state.", "In our tests on compounds of Rh, Ir, Pd, Pt or Au with oxygen or a halogen, the gap in r²SCAN was typically 30 to 50% narrower than HSE06's, which may itself be too wide."], "caution": "Some of these results are doubtful; see the notes after them.", "structure": {"cell": {"a": 5.897, "b": 7.928, "c": 5.446}, "sites": [["La", "4c", 0.0715, 0.25, 0.4775], ["Ir", "4a", 0, 0, 0], ["O", "4c", 0.4703, 0.25, 0.6044], ["O", "8d", 0.1978, 0.5509, 0.6866]], "relaxed_in": "r²SCAN", "starting_structure": "a calculated one from the Alexandria database"}, "values": {"static_permittivity": 20.0, "electronic_permittivity": 8.46, "ionic_permittivity": 11.5, "refractive_index": 2.91, "principal_refractive_indices": [2.855, 2.897, 2.973], "birefringence": 0.118, "reflectance_below_the_gap": 0.238, "electronic_polarisability_Å3_per_formula_unit": 10.8, "static_permittivity_tensor": [[18.8, 0, 0], [0, 20.6, 0], [0, 0, 20.6]], "electronic_permittivity_tensor": [[8.84, 0, 0], [0, 8.15, 0], [0, 0, 8.39]], "born_charges_e": [{"site": "La", "mean": 4.62, "tensor": [[4.59, 0, 0.11], [0, 4.55, 0], [0.3, 0, 4.73]]}, {"site": "Ir", "mean": 1.69, "tensor": [[1.93, -0.1, -0.58], [-0.37, 1.85, -0.65], [0.25, 0.51, 1.3]]}, {"site": "O1", "mean": -2.12, "tensor": [[-1.36, 0, -0.45], [0, -3.4, 0], [-0.64, 0, -1.6]]}, {"site": "O2", "mean": -2.1, "tensor": [[-2.58, 0.15, 0.84], [0.03, -1.5, -0.13], [1.04, -0.25, -2.22]]}], "infrared_active_frequencies_cm-1": [108, 108, 115, 120, 127, 130, 167, 185, 191, 201, 215, 248, 252, 295, 328, 354, 459, 469, 475, 486, 491, 515, 528, 547, 549], "permittivity_that_each_adds": [0.66, 0.01, 1.93, 2.5, 0.68, 1.12, 0.09, 0.13, 0.2, 0.06, 0.0, 0.78, 0.33, 0.01, 0.55, 0.13, 0.02, 0.26, 0.02, 0.11, 0.41, 0.03, 0.36, 0.47, 0.68], "other_optical_frequencies_cm-1": [68, 88, 94, 104, 117, 134, 144, 153, 162, 195, 229, 232, 233, 236, 254, 271, 337, 385, 396, 410, 418, 425, 463, 473, 496, 544, 573, 575, 577, 578, 624, 627], "highest_polar_longitudinal_frequency_cm-1": 622}, "ground_state": {"method": "r²SCAN", "program": "dft", "energy_above_hull_meV_per_atom": 75, "magnetic_order": "none"}, "notes_on_the_results": {"notes": ["The k-mesh may be coarse for the vibrations. It wasn't refined further, since a small error in their forces would change the static permittivity by under 4%.", "The least direct gap is only 1.10 eV in r²SCAN, whose gaps are usually too narrow, so the electronic permittivity and the figures that grow with it may be too large. In our tests r²SCAN's ε∞ was 7% above measurement in GaAs, but 29% in Cu₂O, whose band edge has d states.", "Of the 11.5 that the ions add to the mean permittivity, 2.50 comes from the vibration at 120 cm⁻¹ (kinetic energy 56% La and 40% Ir), 1.93 from that at 115 cm⁻¹ (52% La and 41% Ir) and 1.12 from that at 130 cm⁻¹ (50% Ir and 46% La). The lowest vibration that adds 0.1 or more is at 108 cm⁻¹ (65% La and 29% Ir), and adds 0.66. The polar vibrations' mean frequency, weighted by what each adds and taken over inverse squares, is 147 cm⁻¹.", "The lowest optical vibration's kinetic energy is 45% Ir and 45% La, and the highest one's 100% O.", "The structure's symmetry forbids piezoelectricity."]}, "run_times": {"this_property": ["r²SCAN DFPT Γ-point phonons, permittivity and Born charges with their ground state (20 atoms, 96 k-points, further k-points of its own for the field's response): 2.6 min on 16 vCPUs (Intel Xeon)."]}}